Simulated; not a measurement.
{"subject": "Diffusion of one Zr adatom at a close-packed step of Rh(100)", "series": ["Adatoms at a close-packed step of Rh(100), in which the adatom changes", "Zr adatoms at a close-packed step of metals' fcc (100) faces, in which the substrate's metal changes"], "substrate": "The cell has Rh₈₀ and one adatom, in 10.69 × 12.25 Å at 84°, and is 23.4 Å high. It was cut from the fcc crystal (a = 3.780 Å in PBEsol), with close-packed rows along x, and its lowest 40 atoms are held. The slab is the vicinal (9 1 1) face, whose straight steps have no kinks and lie only four or five rows apart. The clean slab was relaxed in each semilocal method, also from one random shake, which found nothing lower by over 0.02 eV. No other reconstruction was tried, whatever the real face does.", "method": {"PBEsol": "Plane-wave PAW in the DFT code, with a cutoff of 420 eV (the middle of a smooth one), 3 × 3 k-points centred on Γ, Gaussian smearing of 0.15 eV extrapolated to zero, and a dipole correction. Sites and saddles were run without spin, unless a test of each found a lower magnetic state. Each site and saddle is converged to 0.03 eV/Å on DFT's own forces, and each saddle's DFT curvature along its path is negative or nearly zero, unless a doubt says otherwise. Forces had an SCF tolerance of 1e-6 eV an atom, which is looser than the default. Each energy had the default, and the program's search for lower electronic states. In a magnetic slab that search keeps the order of the slab's moments.", "r²SCAN+rVV10": "Converged in the same way at its own lattice constant (+0.2%), with a cutoff of 450 eV. Its points began at PBEsol's, and it had no search of its own for other sites or paths.", "RPBE": "Converged in the same way at its own lattice constant (+1.9%), with a cutoff of 420 eV. Its points began at PBEsol's, and it had no search of its own for other sites or paths.", "search": "The learned potential PET-MAD-S v1.6.0, corrected to this case's 28 PBEsol points, proposed the structures. From 23 unlike places it found 4 sites and traced 6 paths between sites, and 1 exchange with one surface atom, of which DFT followed the lowest if it came within about 0.6 eV of the hops. Every energy here is DFT's, but which sites a saddle joins, and the stability of each point in other directions, rest on that corrected potential.", "left_out": "The energies have no zero-point or thermal part, and no spin–orbit coupling. The cell is neutral, and the surface has no defects but those named."}, "known_errors": ["Against 5 measured barriers along steps, r²SCAN+rVV10's median error is 35% (0.27 eV), and against 10 measured Ehrlich–Schwoebel barriers it is 0.15 eV (120% of their mean size), with 0.68 eV the worst. PBEsol's are 39% and 136%, and RPBE's 30% and 98%. Always guessing the median measured value would err by 18% and 0.05 eV (44%), so both miss our marks. It was noticed afterwards that one measured descent probably counts from a trap at the step's brink. Counted so, r²SCAN+rVV10's median error falls to 0.10 eV (85%), which still misses. Real steps have kinks, at which descent can be easier. On flat faces, mostly of metals, r²SCAN+rVV10's barriers have a median error of 26% against 87 measurements, which misses our mark of 20%.", "Against 26 measured adsorption energies of metal atoms, nearly all on metals, r²SCAN+rVV10's median error is 26% (0.53 eV; always guessing the measured median gives 15%), and it binds too strongly in 21. That misses our mark of 10%.", "A harder search from other starts, begun on another potential, was made for 7 random cases of this sort (1 slower one had not ended, and may do worse). It changed none of 27 barriers by over 0.03 eV, and 1 more had a value in only one of the searches. Rearranged structures are only met by chance, and it met one over 0.1 eV below the usual search's lowest in none of those cases.", "In 4 random cases at steps, one more layer with a finer k-mesh and more vacuum changed barriers by a mean of 0.02 eV (4% of their mean size) and at most 0.05 eV, and adsorption energies by a mean of 0.01 eV (1% or less of their mean size) and at most 0.01 eV. It changed one case's Ehrlich–Schwoebel barriers by more, from +0.09 to -0.06 eV by a hop, and from -0.07 to -0.16 by exchange. Wider terraces weren't tried. "], "meanings": "An adsorption energy is from the clean slab and the free atom, and is negative where the atom binds. The terrace's hop runs along the step, between the first and second rows behind the edge's own. A barrier for descending counts from the lowest site at the brink, or from the terrace's if the brink has none. An Ehrlich–Schwoebel barrier is the descent's saddle less that of the terrace's hop. In an exchange the adatom takes the place of an atom of the edge, and pushes it out to the step's foot. Exchange on the terrace and along the foot isn't covered, though on some (100) faces it is the terrace's easier move.", "doubts": ["Some of these results are doubtful; see the notes after them."], "energies_eV": {"barrier for hopping on the terrace": {"PBEsol": 0.817, "r²SCAN+rVV10": 0.793, "RPBE": 0.75}, "barrier for hopping along the step's foot": {"PBEsol": 0.567, "r²SCAN+rVV10": 0.574, "RPBE": 0.537}, "barrier for descending by a hop": {"PBEsol": 1.539, "r²SCAN+rVV10": 1.515, "RPBE": 1.375}, "Ehrlich–Schwoebel barrier, by a hop": {"PBEsol": 0.951, "r²SCAN+rVV10": 0.996, "RPBE": 0.842}, "barrier for descending by exchange": {"PBEsol": 0.967, "r²SCAN+rVV10": 0.88, "RPBE": 0.782}, "Ehrlich–Schwoebel barrier, by exchange": {"PBEsol": 0.379, "r²SCAN+rVV10": 0.361, "RPBE": 0.249}, "energy at the step's foot, from the terrace": {"PBEsol": -0.526, "r²SCAN+rVV10": -0.51, "RPBE": -0.435}, "adsorption energy at the step's foot": {"PBEsol": -9.313, "r²SCAN+rVV10": -8.62, "RPBE": -7.887}}, "agreement_between_methods": ["The barrier for hopping along the step's foot spans 0.037 eV among these 3 methods, or 7% of their mean size.", "The adsorption energy at the step's foot spans 1.426 eV among these 3 methods, or 17% of their mean size.", "Of descent by a hop and descent by exchange, descent by exchange is lower in PBEsol, r²SCAN+rVV10 and RPBE.", "They agree on the sign of each energy that more than one of them gives."], "rates_per_second": {"about": "At 25, 100, 250 and 400 °C, for crossing one copy of that saddle from the site that its barrier counts from, by transition-state theory with no tunnelling or recrossing. Every method takes PBEsol's prefactors, which treat the adatom alone, on a held slab, as a quantum harmonic oscillator. The prefactors haven't been checked against measurements, and an error of 0.1 eV in a barrier changes a rate 49-fold at 25 °C and 5.6-fold at 400 °C.", "hopping on the terrace": {"prefactor": "2.1e12, 2.1e12, 2.1e12, 2.1e12 (from vibrations of 3.1, 3.1 and 6.3 THz at the site, and 4.1 and 7.0 THz across the saddle)", "PBEsol": "3.2e-2, 1.9e1, 2.8e4, 1.6e6", "r²SCAN+rVV10": "8.1e-2, 4.0e1, 4.8e4, 2.4e6", "RPBE": "4.3e-1, 1.5e2, 1.2e5, 5.0e6", "fastest_over_slowest": "14, 8, 4.4, 3.2"}, "hopping along the step's foot": {"prefactor": "3.5e12, 3.5e12, 3.5e12, 3.5e12 (from vibrations of 2.7, 3.2 and 6.0 THz at the site, and 2.3 and 6.5 THz across the saddle)", "PBEsol": "9.2e2, 7.8e4, 1.2e7, 2.0e8", "r²SCAN+rVV10": "7.0e2, 6.2e4, 1.0e7, 1.8e8", "RPBE": "3.0e3, 2.0e5, 2.4e7, 3.4e8", "fastest_over_slowest": "4.2, 3.2, 2.3, 1.9"}, "descending by a hop": {"prefactor": "1.9e12, 2.0e12, 2.0e12, 2.0e12 (from vibrations of 3.0, 3.0 and 6.3 THz at the site, and 4.1 and 7.0 THz across the saddle)", "PBEsol": "1.9e-14, 3.2e-9, 2.9e-3, 5.9e0", "r²SCAN+rVV10": "4.8e-14, 6.7e-9, 5.0e-3, 8.9e0", "RPBE": "1.1e-11, 5.2e-7, 1.1e-1, 9.9e1", "fastest_over_slowest": "5.9e2, 1.6e2, 38, 17"}, "descending by exchange": {"prefactor": "2.1e12, 2.1e12, 2.1e12, 2.1e12 (assumed to be that for hopping on the terrace, so these rates may be tenfold off or more)", "PBEsol": "9.3e-5, 1.8e-1, 1.0e3, 1.2e5", "r²SCAN+rVV10": "2.8e-3, 2.7e0, 6.9e3, 5.4e5", "RPBE": "1.2e-1, 5.7e1, 6.1e4, 2.9e6", "fastest_over_slowest": "1.3e3, 3.2e2, 61, 24"}}, "sites_and_saddles_in_PBEsol": {"terrace site": {"nearest_neighbours_A": "4 Rh at 2.51", "distance_beyond_the_edge's_row_A": -3.94, "height_over_the_edge's_row_A": 1.75, "most_displaced_atom_of_the_slab": "Rh, by 0.08 Å", "adatom's_Bader_charge_e": 1.3, "adatom's_Hirshfeld_moment_muB": 0.0, "change_in_the_work_function_eV": -0.81, "atoms_around_the_adatom_A": "Zr 0.00 0.00 0.00; Rh -1.36 1.57 -1.41; Rh 1.36 1.57 -1.40; Rh 1.35 -1.11 -1.80; Rh -1.35 -1.11 -1.80; Rh 0.00 0.49 -3.44"}, "saddle on the terrace": {"energy_over_the_terrace_site_eV": 0.817, "nearest_neighbours_A": "2 Rh at 2.29", "distance_beyond_the_edge's_row_A": -3.94, "height_over_the_edge's_row_A": 1.87, "most_displaced_atom_of_the_slab": "Rh, by 0.12 Å", "adatom's_Bader_charge_e": 1.23, "adatom's_Hirshfeld_moment_muB": 0.0, "change_in_the_work_function_eV": -0.83, "adatom's_rough_share_of_the_motion_along_the_path": 0.94, "atoms_around_the_adatom_A": "Zr 0.00 0.00 0.00; Rh 0.00 1.69 -1.55; Rh 0.00 -1.17 -1.97; Rh 2.66 -1.05 -1.94; Rh -2.66 -1.05 -1.94; Rh 2.66 1.57 -1.56; Rh -2.66 1.57 -1.56; Rh 1.35 0.52 -3.57; Rh -1.35 0.52 -3.57"}, "site at the brink": {"energy_over_the_terrace_site_eV": 0.229, "nearest_neighbours_A": "2 Rh at 2.48, 2 Rh at 2.56", "distance_beyond_the_edge's_row_A": -1.34, "height_over_the_edge's_row_A": 1.74, "most_displaced_atom_of_the_slab": "Rh, by 0.08 Å", "adatom's_Bader_charge_e": 1.28, "adatom's_Hirshfeld_moment_muB": 0.0, "change_in_the_work_function_eV": -0.87, "atoms_around_the_adatom_A": "Zr 0.00 0.00 0.00; Rh -1.36 -1.03 -1.80; Rh 1.35 -1.03 -1.80; Rh 1.34 1.61 -1.47; Rh -1.35 1.61 -1.47; Rh 0.00 0.56 -3.45"}, "saddle of the descent by a hop": {"energy_over_the_terrace_site_eV": 1.768, "nearest_neighbours_A": "2 Rh at 2.27", "distance_beyond_the_edge's_row_A": 0.64, "height_over_the_edge's_row_A": 1.71, "most_displaced_atom_of_the_slab": "Rh, by 0.12 Å", "adatom's_Bader_charge_e": 1.15, "adatom's_Hirshfeld_moment_muB": 0.0, "change_in_the_work_function_eV": -1.02, "adatom's_rough_share_of_the_motion_along_the_path": 0.97, "atoms_around_the_adatom_A": "Zr 0.00 0.00 0.00; Rh 1.43 -0.36 -1.72; Rh -1.43 -0.36 -1.72; Rh 0.00 1.31 -3.22; Rh 1.34 -2.97 -2.13; Rh -1.34 -2.97 -2.13; Rh 0.00 -1.40 -3.74"}, "saddle of the descent by exchange": {"energy_over_the_terrace_site_eV": 1.196, "nearest_neighbours_A": "1 Rh at 2.34, 1 Rh at 2.36, 1 Rh at 2.55", "distance_beyond_the_edge's_row_A": -0.95, "height_over_the_edge's_row_A": 1.36, "most_displaced_atom_of_the_slab": "Rh, by 1.01 Å, with its neighbours 1 Zr at 2.34 Å", "adatom's_Bader_charge_e": 1.31, "adatom's_Hirshfeld_moment_muB": 0.0, "change_in_the_work_function_eV": -0.67, "adatom's_rough_share_of_the_motion_along_the_path": 0.32, "atoms_around_the_adatom_A": "Zr 0.00 0.00 0.00; Rh -0.89 2.04 -0.72; Rh -0.83 -1.58 -1.55; Rh 1.93 1.20 -1.14; Rh 1.91 -1.47 -1.52; Rh 0.55 0.13 -3.10; Rh -2.09 0.14 -3.12; Rh -3.39 1.19 -1.16; Rh 0.57 2.80 -2.71; Rh -3.45 -1.44 -1.55"}, "site at the step's foot": {"energy_over_the_terrace_site_eV": -0.526, "nearest_neighbours_A": "2 Rh at 2.54, 2 Rh at 2.59, 1 Rh at 2.73", "distance_beyond_the_edge's_row_A": 2.73, "height_over_the_edge's_row_A": 0.01, "most_displaced_atom_of_the_slab": "Rh, by 0.06 Å", "adatom's_Bader_charge_e": 1.4, "adatom's_Hirshfeld_moment_muB": 0.0, "change_in_the_work_function_eV": -0.51, "atoms_around_the_adatom_A": "Zr 0.00 0.00 0.00; Rh -1.36 -1.04 -1.88; Rh 1.36 -1.04 -1.88; Rh -1.35 1.59 -1.54; Rh 1.35 1.59 -1.54; Rh 0.00 -2.70 -0.38; Rh 0.00 0.55 -3.58; Rh -2.68 -2.71 -0.41; Rh 2.68 -2.71 -0.41"}, "saddle along the step's foot": {"energy_over_the_terrace_site_eV": 0.041, "nearest_neighbours_A": "1 Rh at 2.36, 1 Rh at 2.57, 2 Rh at 2.70", "distance_beyond_the_edge's_row_A": 2.4, "height_over_the_edge's_row_A": 0.24, "most_displaced_atom_of_the_slab": "Rh, by 0.17 Å", "adatom's_Bader_charge_e": 1.38, "adatom's_Hirshfeld_moment_muB": 0.0, "change_in_the_work_function_eV": -0.5, "adatom's_rough_share_of_the_motion_along_the_path": 0.98, "atoms_around_the_adatom_A": "Zr 0.00 0.00 0.00; Rh 0.00 -0.70 -2.25; Rh 0.00 1.93 -1.70; Rh -1.35 -2.27 -0.55; Rh 1.35 -2.27 -0.55; Rh -2.68 -0.65 -2.06; Rh 2.68 -0.65 -2.06; Rh -2.67 1.94 -1.75; Rh 2.67 1.94 -1.75; Rh 1.35 0.92 -3.79; Rh -1.35 0.92 -3.79"}}, "clean_surface": {"work_function_eV": {"PBEsol": 5.1, "r²SCAN+rVV10": 5.05, "RPBE": 4.79}, "largest_Hirshfeld_moment_of_an_atom_muB": {"PBEsol": 0.0, "r²SCAN+rVV10": 0.63, "RPBE": 0.0}}, "free_atom": {"moment_muB": {"PBEsol": 4.0, "r²SCAN+rVV10": 4.0, "RPBE": 2.0}, "note": "Each is that method's lowest state, while the real atom has 2 unpaired electrons (by ASE's table)."}, "notes_on_the_results": {"doubts": ["For the terrace site, saddle on the terrace, site at the brink, saddle of the descent by a hop, saddle of the descent by exchange, site at the step's foot, saddle along the step's foot and clean slab, the program warned in r²SCAN+rVV10 that it couldn't confirm the electronic state as the lowest.", "The clean slab is magnetic in r²SCAN+rVV10 (up to 0.63 μB on an atom), but not in PBEsol and RPBE. That magnetism may be an error of the functional, which its values then carry."]}, "run_times": ["r²SCAN+rVV10 relaxation of a bulk metal in the DFT code (1 atoms): 9 s on 8 vCPUs (AMD EPYC).", "r²SCAN+rVV10 relaxation of a clean slab (80 atoms): 2,379 s on 16 vCPUs (AMD EPYC).", "PBEsol relaxation of a bulk metal in the DFT code (1 atoms): 8 s on 8 vCPUs (AMD EPYC).", "PBEsol relaxation of a clean slab, 2 runs (80 atoms): 96 to 329 s each on 16 vCPUs (AMD EPYC).", "search for sites and paths on the learned potential PET-MAD-S v1.6.0 (81 atoms): 372 s on 8 vCPUs (Intel Xeon).", "PBEsol single points that steer the search in the DFT code, 5 runs (81 atoms): 12 to 19 s each on one H100.", "search for sites and paths on the learned potential PET-MAD-S v1.6.0, corrected to the DFT points so far, 2 runs (81 atoms): 418 to 457 s each on 8 vCPUs (AMD EPYC).", "PBEsol points that settle a minimum, and its search for lower states, in the DFT code, 3 runs (81 atoms): 36 to 49 s each on one H100.", "PBEsol points that settle a saddle, and its search for lower states, in the DFT code, 4 runs (81 atoms): 38 to 47 s each on one H100.", "PBEsol single point of a clean slab, with the search for lower states, in the DFT code (80 atoms): 294 s on 16 vCPUs (AMD EPYC).", "PBEsol states of a free atom in the DFT code (1 atoms): 100 s on 8 vCPUs (AMD EPYC).", "PBEsol single points for the adatom's vibrations in the DFT code, 6 runs (81 atoms): 21 to 32 s each on one H100.", "r²SCAN+rVV10 single point of a clean slab, with the search for lower states, in the DFT code (80 atoms): 3,438 s on 16 vCPUs (AMD EPYC).", "r²SCAN+rVV10 states of a free atom in the DFT code (1 atoms): 291 s on 8 vCPUs (AMD EPYC).", "r²SCAN+rVV10 points that settle a minimum, and its search for lower states, in the DFT code, 3 runs (81 atoms): 109 to 180 s each on one H100.", "r²SCAN+rVV10 points that settle a saddle, and its search for lower states, in the DFT code, 4 runs (81 atoms): 104 to 197 s each on one H100.", "RPBE relaxation of a bulk metal in the DFT code (1 atoms): 8 s on 8 vCPUs (AMD EPYC).", "RPBE relaxation of a clean slab, 2 runs (80 atoms): 199 to 441 s each on 16 vCPUs (AMD EPYC).", "RPBE single point of a clean slab, with the search for lower states, in the DFT code (80 atoms): 369 s on 16 vCPUs (AMD EPYC).", "RPBE states of a free atom in the DFT code (1 atoms): 22 s on 8 vCPUs (AMD EPYC).", "RPBE points that settle a minimum, and its search for lower states, in the DFT code, 3 runs (81 atoms): 37 to 47 s each on one H100.", "RPBE points that settle a saddle, and its search for lower states, in the DFT code, 4 runs (81 atoms): 41 to 48 s each on one H100."]}